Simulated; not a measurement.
{"series": "Interstitial F at the dislocations of 4H-SiC", "what_changes": "the dislocation", "about": "These values are gathered from the members' own records, and the series may have further members that aren't given here. A pair of members is compared in the methods that have both. The methods disagree on it if two put it in opposite orders, each by more than any stated margin, and it's otherwise too close to tell if one is within that margin. Signs are counted likewise. A percentage is null where the mean size is within the margin. Agreement between methods doesn't show that they're right.", "quantities": [{"quantity": "the binding energy at the best place found, with the Fermi level at mid-gap unless a note says otherwise, in eV (positive for attraction)", "methods_and_checks": ["Plane-wave PAW DFT, on periodic arrays of dislocations 1 to 4 nm apart. r²SCAN relaxed the structures, and the other methods are single points. This kind of calculation missed its small check against measurements. In Si, r²SCAN binds neutral O 44% and neutral B 90% more strongly than measured, and neutral Au 53% more weakly, though measurements average over sites. A weaker check of sites, mostly against images of nitride alloys, passed with 9 of 10: in eight cases in GaN, AlN and diamond (four from one experiment) r²SCAN puts the solute on the observed side of the core, as its size alone would, and in GaN it picks the dislocation that gathers more Al, but not the one that gathers more Mg. Binding energies in other hosts, and the charge levels, are unchecked."], "members": [{"member": "basal 30° Shockley partial (C core)", "note": "Its charge is −1 at the core and −1 in the perfect crystal.", "r²SCAN": 3.63, "HSE06": 3.58, "dielectric-dependent r²SCAN hybrid": 3.62}, {"member": "basal 30° Shockley partial (Si core)", "note": "Its charge is +1 at the core and −1 in the perfect crystal.", "r²SCAN": 2.05, "HSE06": 2.25, "dielectric-dependent r²SCAN hybrid": 2.23}, {"member": "basal 90° Shockley partial (C core; double period)", "note": "Its charge is 0 at the core and −1 in the perfect crystal.", "r²SCAN": 2.0, "HSE06": 2.05, "dielectric-dependent r²SCAN hybrid": 2.12}, {"member": "basal 90° Shockley partial (C core; single period)", "note": "Its charge is +2 at the core and −1 in the perfect crystal. Its record lists doubts.", "r²SCAN": 2.22, "HSE06": 2.61, "dielectric-dependent r²SCAN hybrid": 2.52}, {"member": "basal 90° Shockley partial (Si core; double period)", "note": "Its charge is +1 at the core and −1 in the perfect crystal.", "r²SCAN": 2.59, "HSE06": 2.82, "dielectric-dependent r²SCAN hybrid": 2.79}, {"member": "basal 90° Shockley partial (Si core; single period)", "note": "Its charge is +1 at the core and −1 in the perfect crystal. Its record lists doubts.", "r²SCAN": 2.6, "HSE06": 2.82, "dielectric-dependent r²SCAN hybrid": 2.8}, {"member": "Frank partial of vacancy type (C core)", "note": "Its charge is 0 at the core and −1 in the perfect crystal. Its record lists doubts.", "r²SCAN": 4.46, "HSE06": 4.72, "dielectric-dependent r²SCAN hybrid": 4.84}, {"member": "Frank partial of vacancy type (Si core)", "note": "Its charge is 0 at the core and −1 in the perfect crystal. Its record lists other doubts.", "r²SCAN": 4.95, "HSE06": 5.02, "dielectric-dependent r²SCAN hybrid": 5.13}, {"member": "threading edge (a-type) dislocation", "note": "Its charge is 0 at the core and −1 in the perfect crystal. In r²SCAN the clean cell would itself take up charge at that Fermi level, so the neutral line isn't the true reference there. Its record lists other doubts.", "r²SCAN": 5.01, "HSE06": 4.96, "dielectric-dependent r²SCAN hybrid": 5.22}], "agreement": {"margin": 0.03, "all methods": {"on_each_member's_sign": {"agree": 9, "disagree": 0}, "on_each_pair's_order": {"agree": 34, "disagree": 1, "too_close_to_tell": 1}}, "HSE06 against r²SCAN": {"on_each_member's_sign": {"agree": 9, "disagree": 0}, "on_each_pair's_order": {"agree": 34, "disagree": 1, "too_close_to_tell": 1}, "mean_difference": 0.147, "mean_absolute_difference_as_percent_of_the_mean_size": 5.2, "mean_absolute_difference_in_changes_between_members_as_percent_of_their_mean_size": 12.2}, "dielectric-dependent r²SCAN hybrid against r²SCAN": {"on_each_member's_sign": {"agree": 9, "disagree": 0}, "on_each_pair's_order": {"agree": 35, "disagree": 0, "too_close_to_tell": 1}, "mean_difference": 0.196, "mean_absolute_difference_as_percent_of_the_mean_size": 6.0, "mean_absolute_difference_in_changes_between_members_as_percent_of_their_mean_size": 8.3}}}]}